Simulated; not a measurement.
{"formula": "NaPbBr2Cl", "space_group": "Cmcm", "property": "effective masses", "method": {"name": "r²SCAN+rVV10 without spin–orbit coupling or phonons, as the bare bands' conductivity masses, averaged over each edge's carriers at 300 K", "program": "The DFT code and BoltzTraP2 26.3.1"}, "notes": ["A carrier's mass is the harmonic mean over directions.", "The distance to the next band is the least at one k-point, among the states within 0.1 eV of the edge.", "Spin–orbit coupling on its heavy atoms can change the masses markedly.", "Coordinates of k are in the reciprocal axes of the conventional cell.", "The remaining notes are on the crystal's structure and ground state.", "Without spin–orbit coupling, the gap in r²SCAN+rVV10 of a halide of Tl or Pb is typically about 10% too narrow.", "With spin–orbit coupling a gap in r²SCAN+rVV10 is usually too narrow, so it needn't be nearer the real one than the gap without."], "caution": "Some of these results are doubtful; see the notes after them.", "structure": {"cell": {"a": 4.189, "b": 13.649, "c": 9.604}, "sites": [["Na", "4a", 0, 0, 0], ["Pb", "4c", 0, 0.2643, 0.25], ["Br", "8f", 0, 0.3549, 0.5606], ["Cl", "4c", 0, 0.9097, 0.25]], "relaxed_in": "r²SCAN+rVV10", "starting_structure": "a calculated one from the Alexandria database"}, "values": {"electron_mass_mₑ": 0.6, "electron_masses_by_direction_mₑ": {"along a": 0.4, "along c": 0.5, "along b": 2.1}, "electron_density_of_states_mass_mₑ": 0.73, "effective_density_of_conduction_states_at_300_K_per_cm3": 1.6e+19, "conduction_bottom_at": "zone-boundary point k = (0, 1, 0)", "distance_to_the_next_conduction_band_eV": 0.87, "hole_mass_mₑ": 3.1, "hole_masses_by_direction_mₑ": {"along c": 2.0, "along a": 3.7, "along b": 4.5}, "hole_density_of_states_mass_mₑ": 7.5, "effective_density_of_valence_states_at_300_K_per_cm3": 5.1e+20, "valence_top_at": "near k = (0.18, 0, 0)", "distance_to_the_next_valence_band_eV": 0.0}, "ground_state": {"method": "r²SCAN+rVV10", "program": "dft", "energy_above_hull_meV_per_atom": 12, "magnetic_order": "none"}, "notes_on_the_results": {"notes": ["HSE06 puts the valence top near k = (0, 0.5, 0.5), so the holes' masses may differ from these."], "on_the_method": {"known_error": "We have no test on bands as narrow as its holes', whose masses depend strongly on the functional, and whose real carriers often hop as small polarons."}}, "run_times": {"this_property": ["r²SCAN+rVV10 single point with band energies, 5 runs (10 atoms, 48 k-points): from 6 s (bands at 52 k-points) to 22 s (bands at 320 k-points) on 16 vCPUs, summing to 77 s.", "r²SCAN+rVV10 single point with band energies, 2 runs (10 atoms, 48 k-points): 10 s (bands at 1 k-point) and 13 s (bands at 35 k-points) on 4 vCPUs (Intel Xeon).", "BoltzTraP2, band interpolation and Boltzmann transport (10 atoms, 7 bands, 578 irreducible k-points): 29 s on 4 vCPUs (AMD EPYC).", "Together these used 24 vCPU-minutes."]}}